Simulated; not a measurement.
{"formula": "Nb6VFe", "space_group": "I4/mmm", "property": "magnetic ordering temperature, exchange couplings and magnons", "method": {"name": "r²SCAN linear response, with a classical Monte Carlo", "program": "The DFT code and UppASD 6.0.2"}, "notes": ["The spins are turned slightly, with all the electrons free to relax, and the energy is mapped on E = −Σ J e·e over pairs of unit vectors, so a positive J favours parallel spins.", "The Curie–Weiss temperature is much rougher than an ordering temperature, and can have the wrong sign where couplings compete.", "A coupling's neighbours are the number of such pairs that an atom of its first site has, on average.", "The remaining notes are on the crystal's structure and ground state.", "r²SCAN puts the magnetic metals Cr, Fe and Co too low in energy beside many of their compounds, so one that has been made can seem unstable, most of all where that element is among its competing phases.", "r²SCAN can give a metal moments that are too large, or that the real one lacks, and can choose the wrong order."], "caution": "Some of these results are doubtful; see the notes after them.", "values": {"neel_temperature_K": 139, "mean_field_temperature_K": 202, "curie_weiss_temperature_K": 71, "model_keeps_the_order": true, "magnon_bandwidth_meV": 116, "fastest_magnon_speed_km_per_s": 27, "mean_spins_with_what_they_induce_μB": {"V": 1.14, "Fe": 1.92}, "chief_couplings": [{"pair": "V–Fe", "distance_Å": 3.23, "neighbours": 2, "spins": "parallel", "J_meV": 2.6}, {"pair": "V–Fe", "distance_Å": 3.23, "neighbours": 2, "spins": "opposed", "J_meV": 1.6}, {"pair": "V–Fe", "distance_Å": 6.39, "neighbours": 2, "spins": "parallel", "J_meV": 2.9}, {"pair": "V–Fe", "distance_Å": 7.22, "neighbours": 8, "spins": "half opposed", "J_meV": -1.0}, {"pair": "V–Fe", "distance_Å": 7.85, "neighbours": 8, "spins": "opposed", "J_meV": -1.5}, {"pair": "V–V", "distance_Å": 4.56, "neighbours": 4, "spins": "opposed", "J_meV": -3.0}, {"pair": "Fe–Fe", "distance_Å": 4.56, "neighbours": 4, "spins": "opposed", "J_meV": -1.9}, {"pair": "Fe–Fe", "distance_Å": 6.45, "neighbours": 4, "spins": "parallel", "J_meV": 10.3}]}, "structure": {"cell": {"a": 4.563, "c": 12.783}, "sites": [["Nb", "4e", 0, 0, 0.2465], ["Nb", "8g", 0, 0.5, 0.1196], ["V", "2a", 0, 0, 0], ["Fe", "2b", 0, 0, 0.5]], "relaxed_in": "r²SCAN", "starting_structure": "a calculated one from the Alexandria database"}, "ground_state": {"method": "r²SCAN", "program": "dft", "energy_above_hull_meV_per_atom": 78, "magnetic_order": "antiferromagnetic", "kind_of_order_is_decided_in_this_method": null}, "notes_on_the_results": {"notes": ["In this calculation it is a metal. The spins of Fe are given the atoms' own moments, by Hirshfeld's partitioning, since the DFT code's figure for the moment that turns with each is much smaller, or of the other sign. The magnons depend on that choice, and are rough.", "All of one atom's couplings add up to: V +33.4, Fe +61.6 meV. In such a sum each counts as positive where it favours this order. The model fades them out between 12 and 24 Å, and each sum is of the faded ones, though the chief couplings are given whole. Pairs that the crystal's symmetry relates have different couplings in this order, which no Heisenberg model on a rigid lattice would give. The couplings are therefore averaged for all but the magnons, and then add up to: V +29.1, Fe +60.6 meV. In the model, parallel spins lie 17 meV per spin above this order, with the structure held.", "In the model this order is stable against every small turn, so no spiral, canting or other order lies lower.", "Pairs with the small moments of V carry 61% of the couplings. Such moments change their size as they turn, which the model leaves out, so the temperatures are rough. Couplings that oppose this order cancel 43% of those that favour it. The Monte Carlo's figure is sensitive to errors in that share.", "The magnons are from linear spin-wave theory without anisotropy. The long waves' speed in the slowest direction couldn't be settled. The higher magnons would be broadened by the electrons' spin flips.", "The response is on a k-mesh of 384 points, with a smearing of 0.1 eV.", "A metal's distant couplings converge slowly. In our test on 142 metals of up to 16 atoms, by the force theorem, a k-mesh 1.5 times as fine, with the couplings faded out by 36 Å, changed the mean-field temperature by a median 1%. It changed those stiffnesses and magnon speeds that we would give as values by a median 3%, and one in ten by over 14%, and it reversed the order's stability against small turns in 9 of the metals.", "The remaining notes are on the crystal's structure and ground state.", "Whether the kind of order is decided isn't given, since it didn't pass our checks."]}, "run_times": {"this_property": ["r²SCAN single point (16 atoms, 72 k-points, spin-polarised, light settings): 18 s on 4 vCPUs (AMD EPYC).", "r²SCAN single point with exchange couplings (16 atoms, 384 k-points, spin-polarised): 26 min on 16 vCPUs (Intel Xeon).", "UppASD, classical Heisenberg Monte Carlo temperature scan with the model's ground state and spin waves (4 spins and 1,756 couplings per cell, supercells of some thousands of spins): 7.0 min on 2 vCPUs (AMD EPYC).", "Together these used 7.1 vCPU-hours."]}}